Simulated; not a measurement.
{"formula": "MgCu4Sn", "space_group": "F-43m", "property": "vacancy", "of": {"defect": "Mg vacancy", "charge": 0}, "method": {"name": "r²SCAN supercell, relaxed in a fixed cell", "program": "dft", "known_error": "In 25 pure metals the vacancy's energy was 0.3 eV from the measured one on average and up to 1.1 eV off; no alloy or metallic compound was checked, and of magnetic compounds only two oxides, whose O vacancies were 0.3 and 0.9 eV too high."}, "notes": ["It is in a supercell of 48 atoms that repeats every 9.9 Å.", "In the compound the chemical potential of Mg is at most its element's, and wherever it is lower, the vacancy costs less by as much.", "The values leave out spin–orbit coupling."], "caution": "Some of these results are doubtful; see the notes after them.", "structure": {"cell": {"a": 6.989}, "sites": [["Mg", "4a", 0, 0, 0], ["Cu", "16e", 0.6255, 0.6255, 0.6255], ["Sn", "4c", 0.25, 0.25, 0.25]], "relaxed_in": "r²SCAN", "starting_structure": "a calculated one from the Materials Project"}, "values": {"formation_energy_with_its_atom_put_in_its_element_eV": 1.66, "the_same_with_no_atom_moved_eV": 1.86, "element_as": "hcp Mg (space group P6_3/mmc)", "change_of_net_moment_muB": 0.0}, "ground_state": {"method": "r²SCAN", "program": "dft", "energy_above_hull_meV_per_atom": 0, "magnetic_order": "none"}, "notes_on_the_results": {"notes": ["The energy with no atom moved is rough, since it adds the gain by relaxing as found on the relaxation's coarser k-points.", "Relaxing moves the nearest atoms: 12 Cu by 0.01 Å outwards; 4 Sn by 0.16 Å inwards.", "The final run's finer k-points raised the vacancy's energy by 0.28 eV, which is included. A learned potential (PET-OMat) gave DFT its first guess, and found no other low minimum by pushing the atoms around this vacancy."]}, "run_times": {"this_property": ["The learned potential PET-OMat, relaxations of a supercell with a vacancy (47 atoms, 1 defect position): 22 s on 16 vCPUs (Intel Xeon).", "r²SCAN relaxation in a fixed cell, 2 runs (3×3×3 k-mesh): 20 s (47 atoms, 3 steps) and 26 s (48 atoms, 4 steps) on 16 vCPUs (Intel Xeon).", "r²SCAN single point, 3 runs (47 atoms): from 41 s (3×3×3 k-mesh, spin-polarised) to 1.7 min (6×6×6 k-mesh) on 16 vCPUs (Intel Xeon), summing to 3.1 min.", "r²SCAN single point, 3 runs: from 7 s (6 atoms, 6×6×6 k-mesh) to 72 s (47 atoms, 3×3×3 k-mesh) on 4 vCPUs (Intel Xeon), summing to 96 s.", "Together these used 74 vCPU-minutes.", "Its runs, timed or not, include those on the perfect crystal, but not any shared ones behind its element's energy."]}}